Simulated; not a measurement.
{"formula": "LaFeSi", "space_group": "Pnma", "property": "electric field gradients and quadrupole couplings", "method": {"name": "r²SCAN", "program": "dft", "known_error": "In our tests on 74 crystals, none a known magnet or with a U, 83 quadrupole couplings lay typically 10% from the measured ones, but small ones can be far off, and in four salts with nearly degenerate d orbitals Fe's Mössbauer splittings were mostly 1.6 to 3 times too large."}, "notes": ["The gradients are for atoms at rest. Vzz is the tensor's principal value of largest size. A coupling is the size of eQVzz/h, for the isotope's tabulated quadrupole moment Q (Stone, IAEA, INDC(NDS)-0833, 2021).", "The gradients are those of the magnetic state, whose order, uneven filling of the orbitals or slight distortion can give a site a gradient or an asymmetry that the structure's symmetry forbids. Where it makes a site's atoms differ, the largest is given. An NQR line leaves out the hyperfine field of that order, which would split it.", "The remaining notes are on the crystal's structure and ground state.", "r²SCAN puts the magnetic metals Cr, Fe and Co too low in energy beside many of their compounds, so one that has been made can seem unstable, most of all where that element is among its competing phases.", "r²SCAN can give a metal moments that are too large, or that the real one lacks, and can choose the wrong order."], "caution": "Some of these results are doubtful; see the notes after them.", "values": {"sites": {"La": {"Vzz_1e21_V_per_m2": 12.5, "asymmetry": 0.84, "Vzz_axis": "at 51° to its shortest bond (to Fe)", "isotope": "139La", "quadrupole_coupling_size_MHz": 62.2, "highest_NQR_line_MHz": 12.3}, "Fe": {"Vzz_1e21_V_per_m2": 3.29, "asymmetry": 0.46}, "Si": {"Vzz_1e21_V_per_m2": -1.13, "asymmetry": 0.68}}}, "structure": {"cell": {"a": 7.548, "b": 4.495, "c": 6.92}, "sites": [["La", "4c", 0.0228, 0.25, 0.1785], ["Fe", "4c", 0.3533, 0.25, 0.9271], ["Si", "4c", 0.1836, 0.25, 0.6079]], "relaxed_in": "r²SCAN", "starting_structure": "a guess, made by putting other elements into a known structure and scaling its cell"}, "ground_state": {"method": "r²SCAN", "program": "dft", "energy_above_hull_meV_per_atom": 152, "magnetic_order": "antiferromagnetic"}, "notes_on_the_results": {"notes": ["At Fe and Si, a coarser mesh of k-points may change the gradient by up to a quarter, or by 0.04 × 10²¹ V/m² where it is small.", "Where the asymmetry is near 1, Vzz's sign and axis say little.", "The remaining notes are on the crystal's structure and ground state.", "Another structure of this formula, one from the Materials Project in space group P4/nmm, lies 87 meV per atom below the crystal.", "In its magnetic order, a distortion shifts atoms by up to 0.01 Å, which is averaged out in the structure that is given."]}, "run_times": {"this_property": ["r²SCAN single point with electric field gradients, 2 runs (24 atoms, spin-polarised): 1.8 min (192 k-points) and 4.3 min (420 k-points) on 16 vCPUs (Intel Xeon)."]}}